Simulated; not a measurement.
{"property": "formation energy and charge levels of a defect in a 2D semiconductor or insulator", "host": "monolayer MoS₂ (2H)", "formula": "MoS2", "defect": "an interstitial of Zr inside the layer", "symbol": "Zr_i", "series": ["Interstitials in monolayer MoS₂, with what is put in changing", "Monolayers with Zr as an interstitial, with the host changing"], "method": "Plane-wave PAW DFT in our DFT code, on a free-standing monolayer that repeats only in its plane, with no symmetry and no vibrations. r²SCAN+rVV10 made 113 rough relaxations in a cell of 48 sites at one k-point, from different sites, remade bonds, random moves and net spins, and from the lowest neutral shapes among 120 relaxations in a learned potential. The search had no starts from the learned potential PET-MAD. In 3,051 other cases its starts gave a neutral form over 0.1 eV (4% of a typical gap) below the other first starts' in 1.0%, and such a form of another defect in 2.4%. That test covered only neutral states. r²SCAN+rVV10 relaxed the lowest few at each charge in the main cell of 108 sites at Γ, and HSE06, which has no dispersion here, relaxed the lowest few of those, and each charge's shape at the next. r²SCAN+rVV10 also tried HSE06's lowest. rev-vdW-DF2 relaxed only r²SCAN+rVV10's lowest, or failing that HSE06's. Each of these three functionals has its own lattice, which is held. Forces were brought under 0.025 eV/Å. The charges from −2 to +2 were tried. The screened hybrid is a single point on HSE06's structure. It is r²SCAN with a share of exact exchange that follows the sheet's calculated screening, from 6% at short range to 100% at long range. Spin–orbit coupling is only in the values that name it, which are single points with any moment along the normal. Each listed charge's lowest state in the main cell was tested by our DFT code's search for lower electronic states. A charged cell is corrected to a lone defect by our own form of the dielectric-slab correction (after Komsa and others, Phys. Rev. X 4, 031044), with r²SCAN+rVV10's static polarisabilities and the far atoms' potentials.", "lab_check_and_known_error": "This kind missed its lab check for levels, sites and ionisation energies, and passed it for the type of doping. The levels were measured by tunnelling in Mo and W dichalcogenides on substrates, while these sheets are free, and are themselves uncertain by 0.1 to 0.35 eV. With spin–orbit shifts added, HSE06's one-electron levels missed 21 measured depths by 0.30 eV on average (14% of the gap, against a mark of 10%), mostly by being shallower, and ordered 87% of clearly different pairs rightly. Its charge transition levels missed 12 by 0.29 eV (15%), the screened hybrid's by 0.27 (14%), and both ordered only 55% rightly. HSE06 had the measured type of doping in 24 of 26 cases, and the site, shape or spin in 10 of 14, some of them measured on thicker crystals, and two hosts' ionisation energies missed by 3% on average. Before doubtful measurements were set aside those were 25 of 29, 10 of 15 and, for three hosts, 6%. No formation energy was checked against a measurement. In r²SCAN+rVV10, and mostly in Mo and W dichalcogenides, a cell about twice as large moved formation energies and levels by 0.02 eV on average (under 1% of the mean energy or gap), though a shallow carrier's can move by 0.2. In that functional VASP repeated 49 formation energies to 0.02 eV on average (0.7% of their mean size), and 99 levels to under 0.01 eV (0.3% of the gap). In 59 cases from across this kind, a search with three times the starts found an HSE06 state that was over 0.1 eV lower (4% of a typical gap) at 10 of 195 charges, by up to 0.85 eV, though at none in a Mo or W dichalcogenide.", "definitions": "A defect counts as named while its guests stay near their sites and no other atom leaves its own by most of a bond. Other defects of the same atoms, such as swaps, weren't searched in full. Charge transition levels are thermodynamic, between the lowest shapes and spins found at each charge, and include the weakly screened energy of charging a sheet in vacuum. Of the band gaps, only the screened hybrid's and G₀W₀'s have that energy too, so a level just beyond another method's edge (a negative depth) can be inside a free sheet's gap. The screened hybrid's depths can be a few tenths of an eV too large, as its gap is mostly wider than G₀W₀'s and lacks spin–orbit coupling. A substrate or a dielectric would narrow the gap, and make donors and acceptors shallower. A carrier spreads over the cell if its mean weight on the outer half of the atoms is over 60% of that on all. A charge that is only such a carrier isn't counted, and a method that doesn't hold a charge has no value for its levels. A defect that is positive at mid-gap acts as a donor, and one that is negative as an acceptor, while a neutral one may still be a deep trap. There two charges are given where a level lies within 0.1 eV, and a neutral defect's spread carrier counts as given up. The screening length is 2π times the in-plane polarisability. One-electron levels are Kohn–Sham eigenvalues above that method's valence band, aligned by the far atoms with no charge correction. They're among the ten bands on either side of the last filled one, less those that spread over the cell. Without spin or spin–orbit coupling each holds two electrons. HSE06's solid reservoirs have r²SCAN+rVV10's cells, which are scaled to its own minimum unless they hold layers, chains or molecules. In a limit that is rich in one of the host's elements, the monolayer sets the other's, and no further compound is considered. A method in which the monolayer is unstable against its elements has no such limits. Heights count from the bent sheet, and nearest atoms are in Å from the defect's middle, with z along the normal. Moments are Hirshfeld's. A small v is a vacancy.", "notes": ["In HSE06 and r²SCAN+rVV10 neutral Zr_i is metastable, since the same atoms are lower as another defect, which is described at the end. No barrier between them was calculated, and no other neutral value is of that form.", "This interstitial is highly metastable, and pushes one of the host's atoms off its site at only some charges. Each form is the lowest that stayed inside the sheet, so its levels and its stable and mid-gap charges may join different centres, and depend on which forms count."], "host_values": {"lattice_constants_Å": {"HSE06": [3.15], "r²SCAN+rVV10": [3.172], "rev-vdW-DF2": [3.17]}, "bonds_in_HSE06_Å": {"Mo–S": [2.39]}, "band_gap_eV": {"HSE06": 2.22, "screened hybrid": 2.75, "r²SCAN+rVV10": 1.77, "rev-vdW-DF2": 1.73, "r²SCAN+rVV10 with spin–orbit coupling": 1.73, "G₀W₀ from r²SCAN, on HSE06's structure": 2.49}, "valence_band_from_the_vacuum_eV": {"HSE06": -6.38, "screened hybrid": -6.66, "r²SCAN+rVV10": -6.16, "rev-vdW-DF2": -6.16, "r²SCAN+rVV10 with spin–orbit coupling": -6.12}, "static_screening_length_in_r²SCAN+rVV10_Å": 42.2, "formation_energy_eV_per_formula_unit": {"HSE06": -2.92, "r²SCAN+rVV10": -2.78, "rev-vdW-DF2": -2.68}}, "formation_energy_when_neutral_eV": {"caution": "Some of these results are doubtful; see the notes after them.", "from hcp Zr": {"HSE06": 4.26, "r²SCAN+rVV10": 4.11, "rev-vdW-DF2": 4.1}, "notes_on_the_results": {"caution": ["At the charge 0 the same atoms were 2.6 eV lower as another defect, in HSE06, which isn't counted."]}}, "energy_released_as_the_free_neutral_atom_joins_the_sheet_eV": {"HSE06": 1.45, "r²SCAN+rVV10": 1.85, "rev-vdW-DF2": 2.25}, "charge_with_the_Fermi_level_at_mid_gap": {"HSE06": "0", "screened hybrid": "0", "r²SCAN+rVV10": "0", "rev-vdW-DF2": "0"}, "charges_stable_within_the_gap": {"HSE06": [1, 0, -1], "screened hybrid": [1, 0, -1]}, "charge_transition_levels": [{"transition": "(+2/+1)", "caution": "Some of these results are doubtful; see the notes after them.", "from_the_vacuum_eV": {"HSE06": -6.84, "screened hybrid": -6.83, "r²SCAN+rVV10": -6.79, "rev-vdW-DF2": -6.81, "r²SCAN+rVV10 with spin–orbit coupling": -6.78}, "above_the_valence_band_eV": {"HSE06": -0.47, "screened hybrid": -0.17, "r²SCAN+rVV10": -0.63, "rev-vdW-DF2": -0.65, "r²SCAN+rVV10 with spin–orbit coupling": -0.66}, "below_the_conduction_band_eV": {"HSE06": 2.69, "screened hybrid": 2.92, "r²SCAN+rVV10": 2.39, "rev-vdW-DF2": 2.38, "r²SCAN+rVV10 with spin–orbit coupling": 2.39}, "notes_on_the_results": {"caution": ["At the charge +2 the same atoms were 2.2 eV lower as another defect, in r²SCAN+rVV10's rough search, which isn't counted. At the charge +1 the same atoms were 2.9 eV lower as another defect, in r²SCAN+rVV10's rough search, though against the neutral state the counted one then gained most of that in the main cell."]}}, {"transition": "(+1/0)", "caution": "Some of these results are doubtful; see the notes after them.", "from_the_vacuum_eV": {"HSE06": -5.48, "screened hybrid": -5.47, "r²SCAN+rVV10": -5.51, "rev-vdW-DF2": -5.81, "r²SCAN+rVV10 with spin–orbit coupling": -5.51}, "above_the_valence_band_eV": {"HSE06": 0.9, "screened hybrid": 1.18, "r²SCAN+rVV10": 0.65, "rev-vdW-DF2": 0.35, "r²SCAN+rVV10 with spin–orbit coupling": 0.61}, "below_the_conduction_band_eV": {"HSE06": 1.33, "screened hybrid": 1.57, "r²SCAN+rVV10": 1.12, "rev-vdW-DF2": 1.38, "r²SCAN+rVV10 with spin–orbit coupling": 1.12}, "notes_on_the_results": {"caution": ["At the charge +1 the same atoms were 2.9 eV lower as another defect, in r²SCAN+rVV10's rough search, though against the neutral state the counted one then gained most of that in the main cell. At the charge 0 the same atoms were 2.6 eV lower as another defect, in HSE06, which isn't counted."]}}, {"transition": "(0/-1)", "caution": "Some of these results are doubtful; see the notes after them.", "from_the_vacuum_eV": {"HSE06": -4.9, "screened hybrid": -4.91, "r²SCAN+rVV10": -4.9, "rev-vdW-DF2": -4.89, "r²SCAN+rVV10 with spin–orbit coupling": -4.9}, "above_the_valence_band_eV": {"HSE06": 1.47, "screened hybrid": 1.75, "r²SCAN+rVV10": 1.26, "rev-vdW-DF2": 1.27, "r²SCAN+rVV10 with spin–orbit coupling": 1.23}, "below_the_conduction_band_eV": {"HSE06": 0.75, "screened hybrid": 1.0, "r²SCAN+rVV10": 0.51, "rev-vdW-DF2": 0.45, "r²SCAN+rVV10 with spin–orbit coupling": 0.5}, "notes_on_the_results": {"caution": ["At the charge 0 the same atoms were 2.6 eV lower as another defect, in HSE06, which isn't counted."]}}, {"transition": "(-1/-2)", "caution": "Some of these results are doubtful; see the notes after them.", "from_the_vacuum_eV": {"HSE06": -3.69, "screened hybrid": -3.71, "r²SCAN+rVV10": -3.78, "rev-vdW-DF2": -3.92, "r²SCAN+rVV10 with spin–orbit coupling": -3.78}, "above_the_valence_band_eV": {"HSE06": 2.69, "screened hybrid": 2.95, "r²SCAN+rVV10": 2.38, "rev-vdW-DF2": 2.24, "r²SCAN+rVV10 with spin–orbit coupling": 2.34}, "below_the_conduction_band_eV": {"HSE06": -0.47, "screened hybrid": -0.2, "r²SCAN+rVV10": -0.61, "rev-vdW-DF2": -0.51, "r²SCAN+rVV10 with spin–orbit coupling": -0.61}, "notes_on_the_results": {"caution": ["At the charge -2 the same atoms were 1.9 eV lower as another defect, in r²SCAN+rVV10's rough search, which isn't counted."]}}], "agreement_of_the_methods": "HSE06, r²SCAN+rVV10 and rev-vdW-DF2 agree on the sign of the formation energy from the elements, and span 0.16 eV, or 4% of the largest. HSE06, screened hybrid, r²SCAN+rVV10 and rev-vdW-DF2 agree on its charge at mid-gap. From the vacuum, the 4 functionals' (+2/+1) levels span 0.05 eV, or 2% of HSE06's gap. From the vacuum, the 4 functionals' (+1/0) levels span 0.34 eV, or 15% of HSE06's gap. From the vacuum, the 4 functionals' (0/-1) levels span 0.02 eV, or 1% of HSE06's gap. From the vacuum, the 4 functionals' (-1/-2) levels span 0.23 eV, or 10% of HSE06's gap.", "states": [{"charge": 2, "method": "HSE06", "net_spin_μB": 2, "structure": "One Mo lies 1.14 Å along the normal from a site of Mo, with 3 S at 2.24 Å, 1 Zr at 2.66 Å and 6 Mo at 3.43 Å. From it, that site's other neighbours are 3 S at 3.74 Å. One Zr lies 1.53 Å along the normal from a site of Mo, with 3 S at 2.37 Å and 7 Mo at 2.66 and 3.58 (×6) Å.", "largest_moments_μB": ["Mo 1.36", "Mo 0.06", "Mo 0.06", "Mo 0.06", "Mo 0.06", "Mo 0.06", "Mo 0.06"], "Bader_charges_e": ["Mo +0.77", "Zr +1.79"], "one_electron_levels_in_the_gap_eV": {"HSE06": ["0.79: up, empty, 61% on Mo, 36% on S", "2.10: up, empty, 79% on Mo, 21% on S", "2.16 (×2): up, empty, 47% on Mo, 33% on S, 20% on Zr", "0.94: down, empty, 59% on Mo, 34% on S, 6% on Zr", "1.45 (×2): down, empty, 60% on Mo, 27% on S, 12% on Zr"], "r²SCAN+rVV10 with spin–orbit coupling": ["0.04: filled", "0.43: empty", "0.55: empty", "0.89 (×2): empty", "1.57: empty", "1.62 (×2): empty", "1.65: empty", "1.72: empty"]}, "charge_correction_eV": 3.19, "nearest_atoms": ["Mo 0.00 0.00 1.06", "Zr 0.00 0.00 -1.60", "S 0.00 2.18 1.59", "S 1.89 -1.09 1.59", "S -1.89 -1.09 1.59", "S 0.00 2.35 -1.84", "S 2.04 -1.18 -1.84", "S -2.04 -1.18 -1.84", "Mo -3.24 -0.03 -0.08", "Mo -1.59 2.82 -0.08", "Mo -1.65 -2.79 -0.08", "Mo 1.64 -2.79 -0.08", "Mo 3.24 -0.03 -0.08", "Mo 1.59 2.82 -0.08", "S 3.15 1.82 1.46", "S 0.00 -3.64 1.46", "S -3.15 1.82 1.46", "S 3.18 1.84 -1.60", "S 0.00 -3.68 -1.60", "S -3.18 1.84 -1.60"], "next_states_found": [{"higher_by_eV": {"HSE06": 0.2}, "net_spin_μB": 0, "structure": "One Mo lies 1.14 Å along the normal from a site of Mo, with 3 S at 2.24 Å, 1 Zr at 2.64 Å and 6 Mo at 3.40 (×3), 3.42 and 3.48 (×2) Å. From it, that site's other neighbours are 3 S at 3.75 Å. One Zr lies 1.50 Å along the normal from a site of Mo, with 3 S at 2.37 Å and 7 Mo at 2.64, 3.54 (×2), 3.56 (×2) and 3.59 (×2) Å. Its moments are opposed (a broken-symmetry state), so this isn't a true gap between multiplets."}, {"higher_by_eV": {"HSE06": 1.78}, "net_spin_μB": 0, "structure": "One Mo lies in the sheet's middle plane, in a hollow, with 6 S at 2.38 (×2), 2.42 (×2) and 2.47 (×2) Å, 4 Mo at 2.39, 2.41, 3.61 and 3.65 Å and 1 Zr at 2.50 Å. One Zr lies 1.00 Å sideways from a site of Mo, with 8 S at 2.40 (×2), 2.72 (×2), 2.96 (×2) and 3.30 (×2) Å and 5 Mo at 2.50, 2.52, 2.90, 3.06 and 3.90 Å."}]}, {"charge": 1, "method": "HSE06", "net_spin_μB": 3, "structure": "One Mo lies 1.06 Å along the normal from a site of Mo, with 3 S at 2.25 Å, 1 Zr at 2.62 Å and 6 Mo at 3.40 Å. From it, that site's other neighbours are 3 S at 3.70 Å. One Zr lies 1.56 Å along the normal from a site of Mo, with 3 S at 2.37 Å and 7 Mo at 2.62 and 3.59 (×6) Å.", "largest_moments_μB": ["Mo 1.38", "Mo 0.20", "Mo 0.20", "Mo 0.20", "Mo 0.20", "Mo 0.20", "Mo 0.20"], "Bader_charges_e": ["Mo +0.78", "Zr +1.78"], "one_electron_levels_in_the_gap_eV": {"HSE06": ["0.13 (×2): up, filled, 72% on Mo, 27% on S", "0.39: up, filled, 60% on Mo, 38% on S", "2.16: up, empty, 80% on Mo, 20% on S", "1.16: down, empty, 59% on Mo, 35% on S, 6% on Zr", "1.65 (×2): down, empty, 60% on Mo, 27% on S, 12% on Zr"], "r²SCAN+rVV10 with spin–orbit coupling": ["0.11: filled", "0.17: filled", "0.37: filled", "0.76: empty", "1.09 (×2): empty", "1.65: empty"]}, "charge_correction_eV": 0.83, "nearest_atoms": ["Mo 0.00 0.00 0.98", "Zr 0.00 0.00 -1.64", "S 1.87 -1.08 1.61", "S 0.00 2.16 1.61", "S -1.87 -1.08 1.61", "S 0.00 2.36 -1.88", "S 2.04 -1.18 -1.88", "S -2.04 -1.18 -1.88", "Mo -1.59 2.81 -0.08", "Mo 1.64 -2.78 -0.08", "Mo 3.23 -0.03 -0.08", "Mo 1.59 2.81 -0.08", "Mo -3.23 -0.03 -0.08", "Mo -1.64 -2.78 -0.08", "S 3.14 1.82 1.45", "S -3.14 1.82 1.45", "S 0.00 -3.63 1.45", "S 3.18 1.84 -1.60", "S -3.18 1.84 -1.60", "S 0.00 -3.67 -1.60"], "next_states_found": [{"higher_by_eV": {"HSE06": 0.57}, "net_spin_μB": 1, "structure": "One Mo lies 1.39 Å along the normal and 0.76 Å sideways from a site of Mo, with 4 S at 2.25 (×2), 2.38 and 2.67 Å, 1 Zr at 2.51 Å and 4 Mo at 2.92 (×2) and 3.63 (×2) Å. From it, that site's other neighbours are 3 S at 3.75 (×2) and 4.40 Å. One Zr lies 1.00 Å along the normal and 0.11 Å sideways from a site of Mo, with 4 S at 2.39 (×2), 2.44 and 2.88 Å and 7 Mo at 2.51, 3.36 (×2), 3.40 (×2) and 3.45 (×2) Å. The sheet bends by 0.2 Å across the cell."}, {"higher_by_eV": {"HSE06": 1.33}, "net_spin_μB": 1, "structure": "One Mo lies in the sheet's middle plane, in a hollow, with 2 Mo at 2.36 Å, 1 Zr at 2.41 Å and 6 S at 2.41 Å. One Zr lies 0.63 Å sideways from a site of Mo, with 6 S at 2.36 (×2) and 2.82 (×4) Å and 5 Mo at 2.41, 2.80 (×2) and 3.28 (×2) Å."}]}, {"charge": 0, "method": "HSE06", "net_spin_μB": 0, "structure": "One Mo lies 1.42 Å along the normal and 0.62 Å sideways from a site of Mo, with 4 S at 2.24 (×2), 2.31 and 2.87 Å, 1 Zr at 2.49 Å and 4 Mo at 3.02 (×2) and 3.62 (×2) Å. From it, that site's other neighbours are 3 S at 3.79 (×2) and 4.38 Å. One Zr lies 0.98 Å along the normal from a site of Mo, with 4 S at 2.40 (×2), 2.42 and 2.86 Å and 7 Mo at 2.49, 3.34 (×2), 3.38 (×2) and 3.41 (×2) Å. The sheet bends by 0.1 Å across the cell.", "Bader_charges_e": ["Mo +0.76", "Zr +1.81"], "one_electron_levels_in_the_gap_eV": {"HSE06": ["0.44 (×2): filled, 64% on Mo, 32% on S", "1.91: empty, 63% on Mo, 29% on S, 8% on Zr", "1.95: empty, 69% on Mo, 29% on S"], "r²SCAN+rVV10 with spin–orbit coupling": ["0.04 (×2): filled", "0.41 (×2): filled", "0.47 (×2): filled", "1.37 (×2): empty", "1.54 (×2): empty"]}, "nearest_atoms": ["Mo 0.25 0.15 1.39", "Zr -0.25 -0.15 -1.03", "S -1.74 -1.01 1.25", "S -0.39 2.24 1.89", "S 1.74 -1.46 1.89", "S -0.30 2.12 -1.79", "S 1.69 -1.33 -1.79", "S -2.19 -1.26 -1.96", "S 2.73 1.58 1.60", "Mo 2.93 -0.34 0.09", "Mo 1.17 2.71 0.09", "Mo -3.48 -0.12 -0.16", "Mo -1.84 -2.96 -0.16", "Mo -1.91 2.66 -0.04", "Mo 1.35 -2.99 -0.04", "S 2.76 1.59 -1.39"], "next_states_found": [{"higher_by_eV": {"HSE06": 0.85}, "net_spin_μB": 0, "structure": "One Mo lies in the sheet's middle plane, in a hollow, with 3 Mo at 2.35 (×2) and 3.67 Å, 6 S at 2.40 (×2) and 2.42 (×4) Å and 1 Zr at 2.43 Å. One Zr lies 0.58 Å sideways from a site of Mo, with 6 S at 2.38 (×2) and 2.76 (×4) Å and 5 Mo at 2.43, 2.85 (×2) and 3.27 (×2) Å."}]}, {"charge": -1, "method": "HSE06", "net_spin_μB": 1, "structure": "One Zr lies 0.04 Å beyond the sheet's outer plane of atoms, in line with a site of Mo along the normal, with 3 S at 2.39 (×2) and 2.41 Å and 7 Mo at 2.46, 3.43 (×2), 3.57 (×2) and 3.63 (×2) Å. Of the host's atoms, these have drawn apart: Mo–S from 2.39 to 3.66 Å and Mo–S from 2.39 to 3.72 Å (×2).", "largest_moments_μB": ["Mo 0.66", "Mo 0.13", "Mo 0.13"], "Bader_charges_e": ["Zr +1.69"], "one_electron_levels_in_the_gap_eV": {"HSE06": ["0.01: up, filled, 60% on Mo, 22% on S, 18% on Zr", "0.66: up, filled, 70% on Mo, 27% on S", "0.81 (×2): up, filled, 63% on Mo, 32% on S", "0.15: down, filled, 59% on Mo, 26% on Zr, 16% on S", "0.85: down, filled, 57% on Mo, 39% on S", "0.99: down, filled, 64% on Mo, 27% on S, 8% on Zr", "1.93: down, empty, 62% on Mo, 27% on S, 11% on Zr"], "r²SCAN+rVV10 with spin–orbit coupling": ["0.10: filled", "0.22: filled", "0.65: filled", "0.75: filled", "0.82 (×2): filled", "0.94: filled", "1.37: empty"]}, "charge_correction_eV": 0.74, "nearest_atoms": ["Zr 0.00 0.00 -1.55", "S -0.18 2.35 -1.96", "S 1.94 -1.33 -1.96", "S -2.07 -1.19 -1.89", "Mo -0.02 -0.01 0.91", "S 2.96 1.71 -1.58", "Mo 3.09 -0.20 -0.09", "Mo 1.37 2.78 -0.09", "Mo 1.52 -2.89 -0.10", "Mo -1.74 2.76 -0.09", "Mo -1.73 -2.84 -0.09", "Mo -3.32 -0.07 -0.09"]}, {"charge": -2, "method": "HSE06", "net_spin_μB": 0, "structure": "One Zr lies 1.46 Å from the sheet's middle plane, in line with a site of Mo along the normal, with 7 Mo at 2.38 and 3.52 (×6) Å and 3 S at 2.41 Å. Of the host's atoms, these have drawn apart: Mo–S from 2.39 to 3.70 Å (×3).", "Bader_charges_e": ["Zr +1.59"], "one_electron_levels_in_the_gap_eV": {"HSE06": ["0.59: filled, 60% on Mo, 29% on Zr, 12% on S", "1.01: filled, 56% on Mo, 40% on S", "1.19 (×2): filled, 66% on Mo, 26% on S, 8% on Zr"], "r²SCAN+rVV10 with spin–orbit coupling": ["0.62 (×2): filled", "0.98 (×2): filled", "1.09 (×4): filled"]}, "charge_correction_eV": 3.05, "nearest_atoms": ["Zr 0.00 0.00 -1.48", "Mo 0.00 0.00 0.90", "S 0.00 2.36 -1.95", "S 2.04 -1.18 -1.95", "S -2.05 -1.18 -1.95", "Mo 3.23 -0.07 -0.09", "Mo 1.55 2.83 -0.09", "Mo 1.67 -2.77 -0.09", "Mo -1.56 2.83 -0.09", "Mo -3.23 -0.07 -0.09", "Mo -1.67 -2.76 -0.09", "S 3.14 1.81 -1.59", "S 0.00 -3.63 -1.59", "S -3.15 1.82 -1.59"], "next_states_found": [{"higher_by_eV": {"HSE06": 0.48}, "net_spin_μB": 0, "structure": "One Mo lies 1.57 Å along the normal and 0.96 Å sideways from a site of Mo, with 4 S at 2.26 (×2), 2.48 and 2.52 Å, 1 Zr at 2.46 Å and 2 Mo at 2.88 Å. From it, that site's other neighbours are 3 S at 3.78 (×2) and 4.62 Å. One Zr lies 0.66 Å along the normal from a site of Mo, with 4 S at 2.42 (×2), 2.45 and 2.53 Å and 7 Mo at 2.46, 3.23 (×2), 3.37 (×2) and 3.44 (×2) Å. The sheet bends by 0.2 Å across the cell."}]}], "lowest_neutral_shapes_of_the_search": [{"method": "r²SCAN+rVV10, roughly, in the small cell", "above_the_lowest_eV": 0.0, "net_spin_μB": 0, "structure": "One Mo lies 1.38 Å along the normal and 0.52 Å sideways from a site of Mo, with 4 S at 2.24 (×2), 2.27 and 3.05 Å, 1 Zr at 2.51 Å and 4 Mo at 3.09 (×2) and 3.56 (×2) Å. From it, that site's other neighbours are 3 S at 3.81 (×2) and 4.28 Å. One Zr lies 1.07 Å along the normal and 0.05 Å sideways from a site of Mo, with 4 S at 2.39 (×2), 2.42 and 3.02 Å and 7 Mo at 2.51, 3.40 (×4) and 3.42 (×2) Å."}, {"method": "r²SCAN+rVV10, roughly, in the small cell", "above_the_lowest_eV": 0.0, "net_spin_μB": 0, "structure": "One Mo lies 1.28 Å along the normal and 0.43 Å sideways from a site of Mo, with 3 S at 2.24 Å, 1 Zr at 2.52 Å and 4 Mo at 3.13 (×2) and 3.51 (×2) Å. From it, that site's other neighbours are 3 S at 3.80 (×2) and 4.09 Å. One Zr lies 1.22 Å along the normal and 0.14 Å sideways from a site of Mo, with 4 S at 2.38 (×2), 2.41 and 3.29 Å and 7 Mo at 2.52, 3.38 (×2), 3.48 (×2) and 3.52 (×2) Å."}, {"method": "r²SCAN+rVV10, roughly, in the small cell", "above_the_lowest_eV": 1.08, "net_spin_μB": 2, "structure": "One Mo lies 1.17 Å along the normal and 0.55 Å sideways from a site of Mo, with 4 S at 2.23, 2.30, 2.32 and 2.38 Å, 1 Zr at 2.69 Å and 4 Mo at 2.92, 3.00, 3.45 and 3.64 Å. From it, that site's other neighbours are 2 S at 4.16 and 4.27 Å. One Zr lies 0.96 Å along the normal and 0.97 Å sideways from a site of Mo, with 6 S at 2.39 (×2), 2.58, 2.71, 2.76 and 2.89 Å and 5 Mo at 2.69, 2.77, 2.79 and 3.54 (×2) Å. The sheet bends by 0.2 Å across the cell."}, {"method": "r²SCAN+rVV10, roughly, in the small cell", "above_the_lowest_eV": 1.36, "net_spin_μB": 0, "structure": "One Mo lies in the sheet's middle plane, in a hollow, with 3 Mo at 2.34 (×2) and 3.69 Å, 1 Zr at 2.41 Å and 6 S at 2.42 (×4) and 2.44 (×2) Å. One Zr lies 0.57 Å sideways from a site of Mo, with 6 S at 2.39 (×2), 2.74 (×2) and 2.78 (×2) Å and 5 Mo at 2.41, 2.80, 2.83, 3.25 and 3.29 Å. Of the host's atoms, these have drawn together: Mo–Mo from 3.17 to 2.77 Å (×2), Mo–Mo from 3.17 to 2.78 Å and Mo–Mo from 3.17 to 2.79 Å."}], "the_same_neutral_atoms_as_another_defect": {"lower_by_eV": {"HSE06": 2.58, "r²SCAN+rVV10": 2.41}, "method": "HSE06", "net_spin_μB": 0, "structure": "One S lies 2.62 Å beyond the sheet's outer plane of atoms, leaning from its nearest atom, with 1 Zr at 2.21 Å. One Zr lies 0.80 Å outwards and 0.69 Å sideways from a site of S, with 5 S at 2.21, 2.64 (×2) and 3.28 (×2) Å and 4 Mo at 2.92 (×2), 3.38 and 3.75 Å."}, "run_times": ["r²SCAN+rVV10 single point in our DFT code (48 atoms): 16 s on 4 vCPUs (AMD EPYC).", "r²SCAN+rVV10 rough relaxations of the search, up to eight in turn, in our DFT code, 23 runs (49 atoms): 45 to 1,608 s each on 4 vCPUs (AMD EPYC 9755).", "relaxations with a learned potential, and not DFT (49 atoms): 9 s on one shared H100.", "r²SCAN+rVV10 single point in our DFT code, 7 runs (108 to 109 atoms): 25 to 117 s each on 16 vCPUs (AMD EPYC, AMD EPYC 9755).", "r²SCAN+rVV10 relaxation in our DFT code, 12 runs (109 atoms): 112 to 242 s each on 16 vCPUs (AMD EPYC 9755, Intel Xeon 6975P-C).", "HSE06 single point in our DFT code (108 atoms): 13 s on one H200.", "HSE06 relaxation in our DFT code, 18 runs (109 atoms): 12 to 36 s each on one H100.", "r²SCAN+rVV10 search for a lower electronic state in our DFT code, 6 runs (109 atoms): 251 to 1,227 s each on 16 vCPUs (AMD EPYC 9755, Intel Xeon 6975P-C).", "HSE06 search for a lower electronic state in our DFT code, 6 runs (109 atoms): 29 to 65 s each on one H100.", "screened hybrid single point in our DFT code (108 atoms): 22 s on one H200.", "screened hybrid single point with a search for a lower electronic state in our DFT code, 5 runs (109 atoms): 36 to 91 s each on one H100.", "rev-vdW-DF2 single point in our DFT code (108 atoms): 21 s on 16 vCPUs (AMD EPYC).", "rev-vdW-DF2 relaxation with a search for a lower electronic state in our DFT code, 5 runs (109 atoms): 74 to 305 s each on 16 vCPUs (AMD EPYC 9755).", "r²SCAN+rVV10 spin–orbit single point in our DFT code (108 atoms): 10 s on one H200.", "r²SCAN+rVV10 spin–orbit single point with a search for a lower electronic state in our DFT code, 5 runs (109 atoms): 20 to 36 s each on one H100."]}